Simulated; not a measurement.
{"material": "ScB₂ on BAs(001)", "family": "metallic compounds on III–V and II–VI semiconductors", "design": {"semiconductor": "BAs", "face": "(001)", "contact": "ScB2"}, "name": "ScB₂ on BAs(001)", "semiconductor": "BAs", "semiconductor_face": "(001)", "contact": "ScB2", "contact_structure": "relaxed from COD 1510831", "contact_space_group": "P6/mmm", "spin": "none, so any magnetic order is left out", "terminating_element": null, "segregated_element": null, "method": "Periodic cells of alternating semiconductor and contact, each with two interfaces and its own orientation of the contact, which takes the strain. The learned potential PET-MAD chose each cell's endings and arrangement. Our DFT code then relaxed all but the semiconductor's middle in r²SCAN (PAW, 480 eV). A barrier joins r²SCAN's Fermi level to the bulk's HSE06 band edges through the electrostatic potential in that middle, with spin–orbit coupling in the valence edge. It and the interface energy are means of the cell's two interfaces. The interface energy is against the bulk semiconductor and the strained contact, whose strain energy is the learned potential's, at the chemical potentials given, which are in the middle of any range that is left free, and against the pure element for any added atoms. That with no reservoir has each cell at the potentials that favour it least, of those that the two crystals allow. A relaxation has settled once its forces are under 0.12 eV/Å and the next step promises under 0.03 eV, or once they are under 0.35 eV/Å and two steps have gained under 0.03 eV.", "check_against_measurements": {"summary": "This method failed its comparison with measurements on such contacts. Against 47 published barriers of cleanly laid contacts on III–V crystals, nearly all pure metals and two on an antimony-covered face, it was 0.30 eV off (root mean square), and 0.19 eV too low on average. The difference between two contacts on one crystal was 0.22 eV off, which is worse than the 0.17 eV of predicting none, though the difference between two semiconductors under one metal did beat that. These compounds, the ordered alloys and interface energies are unchecked. So these values are this method's, and aren't known to be a real contact's.", "properties": {}}, "notes": ["with one cell, the barrier is that of the arrangement found, and another search could give a different one", "arsenic's chemical potential is against its layers as r²SCAN relaxed them, which lie much further apart than in grey arsenic", "every interface is clean and at 0 K; the search lets the outer 3 to 4 Å of each crystal mix, which for a reactive metal can take up most or all of the contact, as that may be only 11 Å thick", "the search is short and can miss the lowest arrangement, and the barriers have no image lowering or band bending", "the k-mesh is shifted to leave out the zone's centre, so states at a band's very edge aren't sampled; a negative barrier means that the Fermi level lies in the band, and its size is rough", "VASP supplied the band edges' small steps from the k-mesh to the true extrema, and the spin–orbit shift"], "electron_barrier_eV": 0.99, "hole_barrier_eV": 0.77, "hse06_band_gap_eV": 1.76, "interface_energy_J_per_m2": 2.2, "interface_energy_with_no_reservoir_J_per_m2": 2.2, "values_are": "means over the cells", "cells_without_a_result": 0, "barrier_standard_error_eV": 0.42, "barrier_standard_error_is": "from the difference between a cell's two interfaces", "chemical_potentials_against_the_elements_eV": {"B": -0.1, "As": -0.1, "Sc": -2.54}, "cells": [{"contact_face": "(11-20)", "contact_strains_percent": [-4.0, -6.7], "area_angstrom2": 68.7, "formula": "As60B124Sc32", "electron_barrier_eV": 0.99, "hole_barrier_eV": 0.77, "interface_energy_J_per_m2": 2.2, "rough_electron_barriers_at_the_semiconductors_upper_and_lower_faces_from_the_field_in_its_middle_eV": [1.41, 0.58], "k_mesh": [4, 4, 1], "largest_force_eV_per_angstrom": 0.091, "relaxation_settled": true, "thickest_mixed_layer_angstrom": 0.0, "contact_atoms": 96, "contact_atoms_over_3.6_angstrom_from_the_semiconductors": 58, "structure_from_the_learned_potential": {"lattice_angstrom": [[6.769, 0.0, 0.0], [0.0, 10.154, 0.0], [-3.386, 2.534, 37.182]], "species": ["B", "B", "B", "B", "B", "B", "B", "B", "Sc", "Sc", "Sc", "Sc", "Sc", "Sc", "Sc", "Sc", "B", "B", "B", "B", "B", "B", "B", "B", "B", "B", "B", "B", "B", "B", "B", "B", "Sc", "Sc", "Sc", "Sc", "As", "As", "As", "As", "As", "As", "B", "B", "B", "B", "B", "B", "As", "As", "As", "As", "As", "As", "B", "B", "B", "B", "B", "B", "As", "As", "As", "As", "As", "As", "B", "B", "B", "B", "B", "B", "As", "As", "As", "As", "As", "As", "B", "B", "B", "B", "B", "B", "As", "As", "As", "As", "As", "As", "B", "B", "B", "B", "B", "B", "As", "As", "As", "As", "As", "As", "B", "B", "B", "B", "B", "B", "As", "As", "As", "As", "As", "As", "B", "B", "B", "B", "B", "B", "As", "As", "As", "As", "As", "As", "B", "B", "B", "B", "B", "B", "As", "As", "As", "As", "As", "As", "B", "B", "B", "B", "B", "B", "As", "As", "As", "As", "As", "As", "B", "B", "B", "B", "B", "B", "Sc", "Sc", "Sc", "Sc", "B", "B", "B", "B", "B", "B", "B", "B", "B", "B", "B", "B", "B", "B", "B", "B", "Sc", "Sc", "Sc", "Sc", "Sc", "Sc", "Sc", "Sc", "B", "B", "B", "B", "B", "B", "B", "B", "B", "B", "B", "B", "Sc", "Sc", "Sc", "Sc", "B", "B", "B", "B", "B", "B", "B", "B", "Sc", "Sc", "Sc", "Sc", "B", "B", "B", "B"], "cartesian_positions_angstrom": [[5.076, 9.305, -16.366], [1.691, 9.305, -16.366], [1.69, 0.844, -16.366], [5.075, 0.844, -16.366], [5.076, 4.231, -16.344], [1.691, 4.231, -16.344], [1.691, 5.92, -16.344], [5.075, 5.92, -16.344], [3.384, 2.542, -16.348], [6.768, 2.542, -16.348], [3.384, 7.612, -16.349], [6.768, 7.612, -16.349], [3.382, -0.0, -14.82], [6.767, -0.0, -14.82], [6.768, 5.077, -14.757], [3.384, 5.077, -14.757], [5.074, 8.433, -14.752], [1.689, 8.433, -14.752], [1.69, 1.716, -14.752], [5.075, 1.716, -14.752], [5.074, 3.37, -14.745], [1.689, 3.37, -14.745], [5.075, 6.78, -14.745], [1.691, 6.78, -14.745], [1.69, 9.343, -13.339], [5.074, 9.343, -13.339], [1.688, 0.807, -13.34], [5.073, 0.807, -13.34], [1.691, 4.25, -13.311], [5.076, 4.25, -13.31], [1.689, 5.902, -13.311], [5.074, 5.902, -13.311], [3.383, 2.501, -13.051], [6.767, 2.501, -13.051], [3.383, 7.651, -13.049], [6.767, 7.651, -13.049], [5.08, 10.156, -11.468], [1.696, 10.156, -11.469], [1.693, 6.359, -11.262], [5.077, 3.783, -11.261], [1.692, 3.783, -11.261], [5.078, 6.359, -11.261], [3.387, 0.003, -10.281], [6.772, 10.156, -10.28], [6.769, 6.729, -10.143], [3.385, 6.728, -10.143], [3.385, 3.426, -10.137], [6.77, 3.426, -10.137], [3.387, 8.473, -9.028], [6.771, 8.473, -9.027], [3.386, 1.682, -9.023], [6.77, 1.682, -9.023], [6.769, 5.079, -8.841], [3.385, 5.078, -8.841], [1.694, 8.466, -7.812], [1.693, 1.691, -7.81], [5.078, 8.466, -7.812], [5.078, 1.691, -7.809], [1.692, 5.079, -7.694], [5.077, 5.079, -7.693], [1.694, 0.001, -6.603], [5.078, 0.002, -6.602], [1.693, 6.796, -6.563], [1.693, 3.362, -6.562], [5.078, 6.796, -6.563], [5.078, 3.362, -6.562], [3.385, 0.001, -5.398], [3.385, 3.368, -5.372], [3.385, 6.788, -5.373], [0.001, 0.0, -5.398], [0.001, 3.368, -5.372], [0.0, 6.787, -5.373], [3.385, 1.685, -4.185], [3.385, 5.078, -4.192], [3.385, 8.471, -4.184], [0.001, 1.685, -4.185], [0.001, 5.078, -4.192], [0.0, 8.471, -4.185], [5.077, 8.461, -2.992], [5.077, 1.692, -2.992], [5.077, 5.077, -2.992], [1.692, 8.461, -2.992], [1.692, 1.692, -2.992], [1.692, 5.077, -2.992], [5.077, 0.0, -1.795], [5.077, 3.384, -1.795], [5.077, 6.769, -1.795], [1.692, 0.0, -1.795], [1.692, 3.384, -1.795], [1.692, 6.769, -1.795], [0.0, 6.769, -0.598], [0.0, 0.0, -0.598], [0.0, 3.384, -0.598], [3.384, 6.769, -0.598], [3.384, 0.0, -0.598], [3.384, 3.384, -0.598], [0.0, 8.461, 0.598], [0.0, 1.692, 0.598], [0.0, 5.077, 0.598], [3.384, 8.461, 0.598], [3.384, 1.692, 0.598], [3.384, 5.077, 0.598], [1.692, 5.077, 1.795], [1.692, 8.461, 1.795], [1.692, 1.692, 1.795], [5.077, 5.077, 1.795], [5.077, 8.461, 1.795], [5.077, 1.692, 1.795], [1.692, 6.769, 2.992], [1.692, 0.0, 2.992], [1.692, 3.384, 2.992], [5.077, 6.769, 2.992], [5.077, 0.0, 2.992], [5.077, 3.384, 2.992], [3.384, 3.396, 4.186], [3.384, 6.754, 4.186], [3.384, -0.002, 4.192], [-0.001, 3.397, 4.186], [-0.0, 6.754, 4.186], [-0.001, -0.002, 4.193], [3.384, 5.076, 5.411], [3.384, 8.435, 5.369], [3.384, 1.715, 5.367], [-0.0, 5.076, 5.412], [-0.0, 8.436, 5.369], [0.0, 1.716, 5.368], [5.076, 1.719, 6.555], [1.692, 1.718, 6.556], [5.076, 8.431, 6.556], [1.691, 8.43, 6.556], [5.076, 5.073, 6.625], [1.692, 5.075, 6.625], [5.077, -0.001, 7.664], [1.692, 10.151, 7.665], [5.075, 6.774, 7.827], [1.691, 3.376, 7.828], [5.076, 3.375, 7.828], [1.691, 6.774, 7.829], [3.384, 10.15, 8.806], [6.768, 10.15, 8.806], [3.383, 3.372, 9.05], [3.383, 6.775, 9.052], [6.766, 6.775, 9.051], [6.768, 3.373, 9.051], [6.768, 1.556, 10.131], [3.384, 1.557, 10.131], [3.385, 8.594, 10.135], [6.77, 8.594, 10.135], [3.38, 5.073, 10.292], [6.765, 5.074, 10.293], [1.692, 0.926, 11.271], [5.077, 0.926, 11.271], [5.078, 9.227, 11.275], [1.693, 9.227, 11.275], [5.072, 5.072, 11.539], [1.688, 5.072, 11.54], [0.002, 2.528, 12.682], [3.386, 2.528, 12.682], [6.77, 7.616, 12.684], [3.385, 7.616, 12.684], [1.69, 0.834, 12.989], [5.075, 0.834, 12.989], [5.076, 9.306, 12.994], [1.692, 9.306, 12.994], [5.077, 4.249, 13.016], [1.693, 4.249, 13.016], [5.076, 5.896, 13.018], [1.692, 5.896, 13.018], [5.077, 3.371, 14.429], [1.692, 3.371, 14.429], [1.691, 6.771, 14.432], [5.076, 6.771, 14.432], [5.076, 1.695, 14.45], [1.692, 1.695, 14.45], [5.076, 8.447, 14.452], [1.692, 8.447, 14.452], [3.384, 10.15, 14.487], [6.769, 10.15, 14.487], [6.768, 5.073, 14.531], [3.384, 5.073, 14.531], [6.769, 2.534, 16.044], [3.384, 2.534, 16.044], [3.384, 7.612, 16.048], [6.769, 7.612, 16.048], [1.691, 0.842, 16.057], [5.075, 0.842, 16.057], [1.691, 9.299, 16.06], [5.076, 9.299, 16.06], [1.69, 5.917, 16.077], [5.075, 5.917, 16.077], [1.691, 4.225, 16.076], [5.076, 4.225, 16.076], [5.075, 8.454, 17.649], [5.075, 3.376, 17.646], [1.69, 8.454, 17.649], [1.69, 3.376, 17.646], [3.384, 5.074, 17.655], [3.384, 10.149, 17.647], [6.768, 5.074, 17.655], [6.768, 10.149, 17.647], [5.075, 6.767, 17.651], [5.075, 1.686, 17.645], [1.691, 6.767, 17.651], [1.691, 1.686, 17.645], [5.074, 5.917, 19.245], [5.074, 0.837, 19.238], [1.69, 5.917, 19.245], [1.69, 0.837, 19.238], [3.383, 2.534, 19.233], [3.383, 7.612, 19.243], [6.768, 2.534, 19.233], [6.768, 7.612, 19.243], [5.075, 4.227, 19.242], [5.075, 9.302, 19.243], [1.69, 4.227, 19.242], [1.69, 9.302, 19.243]]}, "structure_relaxed_in_r2scan": {"lattice_angstrom": [[6.769, 0.0, 0.0], [0.0, 10.154, 0.0], [-3.385, 2.534, 37.219]], "species": ["B", "B", "B", "B", "B", "B", "B", "B", "Sc", "Sc", "Sc", "Sc", "Sc", "Sc", "Sc", "Sc", "B", "B", "B", "B", "B", "B", "B", "B", "B", "B", "B", "B", "B", "B", "B", "B", "Sc", "Sc", "Sc", "Sc", "As", "As", "As", "As", "As", "As", "B", "B", "B", "B", "B", "B", "As", "As", "As", "As", "As", "As", "B", "B", "B", "B", "B", "B", "As", "As", "As", "As", "As", "As", "B", "B", "B", "B", "B", "B", "As", "As", "As", "As", "As", "As", "B", "B", "B", "B", "B", "B", "As", "As", "As", "As", "As", "As", "B", "B", "B", "B", "B", "B", "As", "As", "As", "As", "As", "As", "B", "B", "B", "B", "B", "B", "As", "As", "As", "As", "As", "As", "B", "B", "B", "B", "B", "B", "As", "As", "As", "As", "As", "As", "B", "B", "B", "B", "B", "B", "As", "As", "As", "As", "As", "As", "B", "B", "B", "B", "B", "B", "As", "As", "As", "As", "As", "As", "B", "B", "B", "B", "B", "B", "Sc", "Sc", "Sc", "Sc", "B", "B", "B", "B", "B", "B", "B", "B", "B", "B", "B", "B", "B", "B", "B", "B", "Sc", "Sc", "Sc", "Sc", "Sc", "Sc", "Sc", "Sc", "B", "B", "B", "B", "B", "B", "B", "B", "B", "B", "B", "B", "Sc", "Sc", "Sc", "Sc", "B", "B", "B", "B", "B", "B", "B", "B", "Sc", "Sc", "Sc", "Sc", "B", "B", "B", "B"], "cartesian_positions_angstrom": [[5.076, 9.302, -16.382], [1.691, 9.302, -16.382], [1.691, 0.847, -16.382], [5.076, 0.847, -16.382], [5.076, 4.23, -16.362], [1.691, 4.23, -16.362], [1.692, 5.921, -16.362], [5.076, 5.921, -16.362], [3.384, 2.538, -16.38], [6.768, 2.538, -16.38], [3.384, 7.613, -16.379], [6.768, 7.613, -16.379], [3.384, -0.001, -14.836], [6.768, -0.001, -14.836], [6.768, 5.076, -14.769], [3.384, 5.076, -14.769], [5.076, 8.439, -14.792], [1.692, 8.439, -14.792], [1.691, 1.712, -14.79], [5.076, 1.712, -14.79], [5.076, 3.373, -14.762], [1.692, 3.373, -14.762], [5.076, 6.777, -14.763], [1.691, 6.777, -14.763], [1.691, 9.34, -13.355], [5.076, 9.34, -13.355], [1.692, 0.811, -13.356], [5.076, 0.811, -13.356], [1.692, 4.25, -13.315], [5.076, 4.25, -13.315], [1.691, 5.901, -13.315], [5.076, 5.901, -13.315], [3.384, 2.502, -13.108], [6.768, 2.502, -13.108], [3.384, 7.648, -13.11], [6.768, 7.648, -13.11], [5.076, 10.153, -11.492], [1.692, 10.153, -11.492], [1.692, 6.381, -11.264], [5.077, 3.768, -11.265], [1.692, 3.768, -11.265], [5.077, 6.38, -11.264], [3.384, 0.0, -10.275], [6.769, 10.154, -10.275], [6.769, 6.727, -10.132], [3.384, 6.727, -10.132], [3.385, 3.428, -10.131], [6.769, 3.428, -10.131], [3.385, 8.474, -9.023], [6.769, 8.474, -9.023], [3.385, 1.681, -9.023], [6.769, 1.681, -9.023], [6.769, 5.077, -8.863], [3.385, 5.077, -8.863], [1.692, 8.47, -7.809], [1.692, 1.684, -7.809], [5.077, 8.47, -7.809], [5.077, 1.684, -7.809], [1.692, 5.077, -7.7], [5.077, 5.077, -7.7], [1.692, 0.0, -6.6], [5.077, 0.0, -6.6], [1.692, 6.794, -6.565], [1.692, 3.36, -6.565], [5.077, 6.794, -6.565], [5.077, 3.36, -6.565], [3.385, 0.0, -5.396], [3.385, 3.368, -5.374], [3.385, 6.786, -5.375], [0.0, 0.0, -5.395], [0.0, 3.368, -5.375], [0.0, 6.786, -5.374], [3.384, 1.684, -4.184], [3.384, 5.077, -4.191], [3.385, 8.469, -4.184], [0.0, 1.685, -4.184], [0.0, 5.077, -4.191], [0.0, 8.469, -4.184], [5.077, 8.461, -2.992], [5.077, 1.692, -2.992], [5.077, 5.077, -2.992], [1.692, 8.461, -2.992], [1.692, 1.692, -2.992], [1.692, 5.077, -2.992], [5.077, 0.0, -1.795], [5.077, 3.384, -1.795], [5.077, 6.769, -1.795], [1.692, 0.0, -1.795], [1.692, 3.384, -1.795], [1.692, 6.769, -1.795], [0.0, 6.769, -0.598], [0.0, 0.0, -0.598], [0.0, 3.384, -0.598], [3.384, 6.769, -0.598], [3.384, 0.0, -0.598], [3.384, 3.384, -0.598], [0.0, 8.461, 0.598], [0.0, 1.692, 0.598], [0.0, 5.077, 0.598], [3.384, 8.461, 0.598], [3.384, 1.692, 0.598], [3.384, 5.077, 0.598], [1.692, 5.077, 1.795], [1.692, 8.461, 1.795], [1.692, 1.692, 1.795], [5.077, 5.077, 1.795], [5.077, 8.461, 1.795], [5.077, 1.692, 1.795], [1.692, 6.769, 2.992], [1.692, 0.0, 2.992], [1.692, 3.384, 2.992], [5.077, 6.769, 2.992], [5.077, 0.0, 2.992], [5.077, 3.384, 2.992], [3.385, 3.397, 4.185], [3.384, 6.757, 4.184], [3.384, -0.001, 4.19], [-0.0, 3.396, 4.184], [0.0, 6.756, 4.184], [-0.0, -0.0, 4.19], [3.384, 5.077, 5.41], [3.384, 8.439, 5.369], [3.384, 1.714, 5.369], [-0.0, 5.076, 5.41], [-0.0, 8.439, 5.369], [-0.0, 1.714, 5.369], [5.076, 1.72, 6.554], [1.692, 1.72, 6.555], [5.077, 8.433, 6.554], [1.692, 8.432, 6.555], [5.076, 5.076, 6.622], [1.692, 5.076, 6.622], [5.076, -0.0, 7.671], [1.692, 10.153, 7.671], [5.076, 6.775, 7.824], [1.691, 3.377, 7.824], [5.076, 3.377, 7.824], [1.692, 6.775, 7.825], [3.384, 10.153, 8.811], [6.769, 10.153, 8.811], [3.384, 3.378, 9.044], [3.384, 6.774, 9.044], [6.768, 6.774, 9.044], [6.768, 3.378, 9.044], [6.769, 1.566, 10.122], [3.384, 1.566, 10.122], [3.384, 8.586, 10.122], [6.769, 8.586, 10.122], [3.383, 5.076, 10.282], [6.768, 5.077, 10.282], [1.692, 0.898, 11.257], [5.077, 0.898, 11.257], [5.076, 9.253, 11.259], [1.692, 9.253, 11.259], [5.075, 5.076, 11.547], [1.691, 5.076, 11.547], [-0.001, 2.519, 12.683], [3.384, 2.519, 12.683], [6.768, 7.625, 12.68], [3.384, 7.625, 12.68], [1.692, 0.83, 13.014], [5.076, 0.83, 13.014], [5.076, 9.309, 13.018], [1.691, 9.309, 13.018], [5.076, 4.24, 13.022], [1.692, 4.24, 13.022], [5.076, 5.909, 13.024], [1.692, 5.909, 13.024], [5.076, 3.382, 14.461], [1.691, 3.382, 14.461], [1.691, 6.763, 14.468], [5.076, 6.763, 14.467], [5.076, 1.704, 14.465], [1.691, 1.704, 14.465], [5.076, 8.44, 14.47], [1.691, 8.44, 14.47], [3.384, 10.15, 14.502], [6.768, 10.15, 14.502], [6.768, 5.073, 14.535], [3.384, 5.073, 14.535], [6.768, 2.535, 16.069], [3.384, 2.535, 16.069], [3.384, 7.61, 16.076], [6.768, 7.61, 16.076], [1.692, 0.842, 16.072], [5.076, 0.842, 16.072], [1.691, 9.3, 16.072], [5.076, 9.3, 16.072], [1.692, 5.92, 16.09], [5.076, 5.92, 16.09], [1.691, 4.226, 16.087], [5.076, 4.226, 16.087], [5.076, 8.457, 17.675], [5.076, 3.377, 17.675], [1.691, 8.457, 17.675], [1.691, 3.377, 17.675], [3.384, 5.073, 17.659], [3.384, 10.147, 17.657], [6.768, 5.073, 17.659], [6.768, 10.147, 17.657], [5.076, 6.766, 17.676], [5.076, 1.687, 17.672], [1.691, 6.766, 17.676], [1.691, 1.687, 17.672], [5.076, 5.917, 19.258], [5.076, 0.836, 19.25], [1.691, 5.917, 19.258], [1.691, 0.836, 19.25], [3.384, 2.533, 19.26], [3.384, 7.61, 19.266], [6.768, 2.533, 19.26], [6.768, 7.61, 19.266], [5.076, 4.228, 19.248], [5.076, 9.304, 19.257], [1.691, 4.228, 19.248], [1.691, 9.304, 19.257]]}}], "run_times": ["structure search with the learned potential PET-MAD (216 atoms): 954 s on 16 vCPUs (AMD EPYC).", "r²SCAN relaxation in our DFT code (216 atoms): 201 s on 16 vCPUs (Intel Xeon).", "r²SCAN single point in our DFT code (216 atoms): 2,036 s on 16 vCPUs (Intel Xeon)."]}